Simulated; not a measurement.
{"formula": "Sc8PTe3Se3", "space_group": "R-3m", "property": "optical response and colour of a metal", "method": {"name": "r²SCAN", "program": "dft", "known_error": "In our tests on 21 metals, its reflectance near 633 nm missed the measured one by 4 percentage points in the median, but by 19 to 28 in copper, TiN and AuAl₂, and in an earlier test by 38 in VN."}, "notes": ["The spectrum is that of independent particles, without local fields or spin–orbit coupling. The free electrons' damping isn't calculated, but taken as 0.1 eV. The transitions between bands are smeared by 0.1 eV, and their lifetimes, which would smooth peaks and dips, are left out.", "A reflectance is a flat surface's at normal incidence, and the colour is that of its mirror reflection in daylight. They and ε are means over polarisations. The film is free-standing and has that mean ε, and the sunlight is AM1.5G. The sphere is far smaller than the wavelength, and a value for a range is a mean over photon energy. The dip is the lowest clear local minimum from 390 to 750 nm, and its place is only rough.", "The lowest plasmon is taken as the first energy at which ε₁ rises through zero with an ε₂ under 2, or under 5 if that zero is sharp. The strongest peak of energy loss can lie far higher. Over 8 eV ε₁ often grazes zero, so the plasmon can be many eV wide, and another zero could have counted. Its energy hasn't been tested against measurement."], "structure": {"cell": {"a": 7.859, "c": 19.826}, "sites": [["Sc", "6c", 0, 0, 0.2636], ["Sc", "18h", 0.1576, 0.8424, 0.0699], ["P", "3a", 0, 0, 0], ["Te", "9d", 0.5, 0, 0.5], ["Se", "9e", 0.5, 0, 0]], "relaxed_in": "r²SCAN", "starting_structure": "a calculated one from the Alexandria database"}, "values": {"unscreened_plasma_energy_of_free_electrons_eV": 2.21, "least_unscreened_plasma_energy_over_polarisations_eV": 1.47, "polarisation_of_plasmon_and_onset": "across c", "lowest_plasmon_eV": 17.02, "interband_onset_eV": null, "reflectance_percent": {"450 nm": 25, "550 nm": 31, "633 nm": 46, "650 nm": 48}, "permittivity_at_633_nm": {"ε1": -2.2, "ε2": 8.7}, "dip_in_reflectance": {"wavelength_nm": 450, "reflectance_percent": 25}, "interband_ε2": {"0.5 eV": 62, "0.75 eV": 29, "1 eV": 18, "1.25 eV": 15, "1.5 eV": 14, "2 eV": 8.0, "3 eV": 6.2, "5 eV": 6.9}, "plasmonic_quality_−ε1/ε2_at_633_nm": 0.26, "colour_CIELAB": {"L*": 64, "a*": 11, "b*": 11, "C*": 16}, "sunlight_absorbed_by_an_opaque_piece_percent": 53, "daylight_through_a_10_nm_film_percent": 54, "width_of_hyperbolic_range_eV": 0.0, "absorption_of_a_small_sphere_in_water_um2_per_um3": {"400 to 700 nm": 23, "700 to 1350 nm": 9.5}, "mean_interband_ε2_from_800_to_2500_nm": 24}, "ground_state": {"method": "r²SCAN", "program": "dft", "energy_above_hull_meV_per_atom": 93, "magnetic_order": "none"}, "notes_on_the_results": {"notes": ["The free electrons' plasma energy is 2.21 eV (2.5 across c and 1.5 along c). The plasmon is given for light polarised across c, where the crystal conducts best. That polarisation's ε₁ first rises through zero at 0.21 eV, but with an ε₂ of 137 that is too damped to count as a plasmon. The lowest zero that is sharp, or has little loss, is the plasmon at 17.02 eV.", "Up to 8 eV, the mean ε₂ of the transitions between bands has a local peak of 7.2 at 3.8 eV. For light polarised across c, the ε₂ of the transitions between bands is already over 1 at 0.3 eV, the lowest energy that is looked at, so no onset is given. A clear window, in which it stays under 1 just above the plasmon, is looked for only where the plasmon lies under 5 eV.", "At 633 nm, depending on the polarisation, it reflects 44% across c and 50% along c, a contrast of 5 points by the unrounded values.", "Between 0.5 and 5 eV, a small sphere of it in water absorbs with its most prominent peak at 2.13 eV, where its cross-section for each volume is 29 μm² per μm³ and ε is −0.50 + 5.5i for the polarisation that absorbs most. By 5 eV that cross-section has risen further, to 47. The sphere's plasmon needs ε₁ near −3.5 and a small ε₂.", "From 0.35 eV to 1.69 eV, ε₁ is negative for one polarisation and positive for another, and that is the widest of several such stretches. But to count as hyperbolic it has to be larger in size than ε₂ in both, and no such range is 0.05 eV wide. Within that stretch it comes nearest at 1.13 eV, where ε is −10 + 14i across c and 12 + 17i along c."]}, "run_times": {"this_property": ["r²SCAN single point with independent-particle optics (15 atoms, 6×6×6 k-mesh, 234 bands, k·p interpolation between the k-points): 5.2 min on 4 vCPUs (Intel Xeon)."]}}